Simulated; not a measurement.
{"title": "On bare bixbyite In₂O₃(111), NbCl₅ hands one Cl to one In atom, while the rest of it bonds to an O atom", "sort": "barrier of a ligand's transfer to an oxide", "process": "A model of a step in thermal atomic layer etching. Materials and reagents are varied systematically, so this pair needn't be a known or workable etch.", "equation": "O* + NbCl₅ → O–NbCl₄* + Cl*", "notation": "A star marks what is bound to the surface. Each gas is the one written molecule, though some would condense or form dimers, as those of Al and Ga do strongly.", "surface": "bare bixbyite In₂O₃(111). The reacting atom is one of the top In atoms, chosen for its low coordination. It starts with 5 O as neighbours. Only paths that hand the ligand to that atom were searched.", "series": [{"series": "On oxides, NbCl₅ hands one Cl to a metal atom, while the rest of it bonds to an O atom", "what_changes": "the surface", "here": "bare bixbyite In₂O₃(111)"}, {"series": "On the (111) face of a bixbyite oxide, NbCl₅ hands one Cl to a metal atom, while the rest of it bonds to an O atom", "what_changes": "the compound", "here": "In₂O₃"}, {"series": "On bare bixbyite In₂O₃(111), a reagent hands one Cl to one In atom, while the rest of it bonds to an O atom", "what_changes": "the reagent", "here": "NbCl₅"}], "method": {"slab": "The slab was cut from the bulk crystal, with 3 trilayers, of which the lowest is held. Its back is bare and relaxed. For this record DFT relaxed all but the 40 held atoms of the slab's 120 (In₄₈O₇₂), in a periodic cell of 14.32 by 14.32 Å at 120° (1.78 nm²) that is 25 Å high.", "dft": "Plane-wave PAW DFT, with a cutoff of 540 eV (around which the plane waves fade out), the Γ point alone, Gaussian smearing of 0.02 eV and a dipole correction. Each gas is one molecule in a box, at the same cutoff. Structures were converged on r²SCAN+rVV10's own forces, to 0.03 eV/Å unless a doubt says otherwise, by our optimiser, in which a learned potential only chooses the next point. Each energy is then a single point with a search for lower electronic states, magnetic ones included. The values in HSE06-D3(BJ), rev-vdW-DF2, RPBE and ωB97M-V are such single points on r²SCAN+rVV10's structures, and not those methods' own minima or saddles. RPBE has no dispersion term, so can put a state that dispersion binds, as it does a large adsorbed molecule, far too high.", "search": "Paths were searched with the potential PET-MAD (PET-MAD-S 1.6, learned from r²SCAN without spin), with D3(BJ) added. From 40 choices of reacting atoms it relaxed 219 poses with the bonds half made, tried to climb from 36 of them to saddles, and drove the bonds from 52 other starts, and found 19 paths, repeats included. The choices were of these sorts: Nb goes to a bridging O of the same In atom; Nb goes to a bridging O that isn't bonded to that In atom. 4 of the lowest paths were then tried in DFT. The record gives one that runs downhill from the gas if there is one, and otherwise the lowest, preferring those without side reactions. Each saddle has a negative curvature in DFT, and was followed down on both sides. A lower path, or another reaction altogether, may exist. Any barrier between the gas and the path's start wasn't searched for in DFT.", "zero_point_terms": "They are harmonic, from the vibrations of 16 atoms at and around the reacting bonds, with all the others held.", "warnings": "The optimiser's points go through the program's interface for dynamics, which can warn of a trajectory's energy whenever the search jumps to an unrelated structure. A real change of electronic state at a given structure shows against its single point, and is then listed as a doubt."}, "known_errors": ["This sort of step hasn't been checked against measurements on surfaces.", "A search with twice the effort and another seed led DFT to a highest saddle or a product over 0.1 eV lower in 8 of 28 repeated cases (by up to 1.19 eV), and to another sort of outcome in 3. On bare oxides alone, it found a lower one in 4 of 7. A finer k-mesh changed 14 cases' energies by 0.003 eV on average (0.4% of their mean size), and by at most 0.01.", "Molecules and crystals passed our check of the changes between like cases, against measured or tabulated enthalpies, which include the vibrations that these energies lack. r²SCAN+rVV10's mean errors, with their shares of the enthalpies' mean size, were 0.17 eV (5%) for 19 sublimations of halides, 0.10 eV (9%) for 13 gaseous dimers and adducts, 0.31 eV (33%) for 9 gas reactions that each exchange two to four F for Cl (half of it from InF₃ alone) and 0.33 eV (35%) for 4 reactions that form gaseous acetylacetonates. In the first two groups its values mostly lie above the enthalpies. On r²SCAN+rVV10's structures the four shares were 4, 8, 50 and 52% in HSE06-D3(BJ); 11, 10, 39 and 46% in rev-vdW-DF2; 43, 42, 41 and 53% in RPBE; 4, 5, 35 and 24% in ωB97M-V.", "Energies are electronic ones, extrapolated to no smearing, with no zero-point, thermal or entropy terms and no spin–orbit coupling. They hold for this slab and coverage, and the slab's size wasn't varied for this case.", "Products in which the halogen has also taken the site of one of the surface's O weren't sought, so the series leave out the few that turned up. "], "doubts": ["Some of these results are doubtful; see the notes after them."], "reacting_bonds": {"site_and_mechanism": "Nb goes to a bridging O that isn't bonded to that In atom", "bonds_to_form": ["Cl126–In107", "Nb121–O113"], "bonds_to_break": ["Nb121–Cl126"]}, "outcome": "One saddle was found on the path.", "values": [{"quantity": "barrier", "definition": "The energy of the saddle less that of the adsorbed complex. The path itself starts 0.48 eV above the latter, and no barrier between those two was calculated.", "eV": {"r²SCAN+rVV10": 0.98, "HSE06-D3(BJ)": 0.98, "rev-vdW-DF2": 1.08, "RPBE": 1.3, "ωB97M-V": 1.02}, "agreement": "The slab's 4 methods with dispersion span 0.10 eV, or 10% of r²SCAN+rVV10's value.", "zero_point_term_to_add_eV": {"r²SCAN+rVV10": 0.01}}, {"quantity": "saddle's energy from the gas", "definition": "The energy of the saddle less that of the reactants apart. It's negative where the saddle lies below the gas's level.", "eV": {"r²SCAN+rVV10": -1.91, "HSE06-D3(BJ)": -2.14, "rev-vdW-DF2": -1.28, "RPBE": 0.4, "ωB97M-V": -2.06}, "agreement": "The slab's 4 methods with dispersion agree on the sign, and span 0.86 eV, or 45% of r²SCAN+rVV10's value. RPBE, without dispersion, has the opposite sign to r²SCAN+rVV10.", "zero_point_term_to_add_eV": {"r²SCAN+rVV10": 0.03}}, {"quantity": "reverse barrier, with further reactions", "definition": "The energy of the saddle less that of the path's end. It isn't that of the equation as written, since other bonds have changed too (in the path's end, In102–Cl123, In105–Cl123, O109–Nb121 and O116–Nb121 formed, and Nb121–Cl123 parted).", "eV": {"r²SCAN+rVV10": 1.99, "HSE06-D3(BJ)": 2.14, "rev-vdW-DF2": 1.77, "RPBE": 1.68, "ωB97M-V": 2.22}, "agreement": "The slab's 4 methods with dispersion span 0.45 eV, or 23% of r²SCAN+rVV10's value.", "zero_point_term_to_add_eV": {"r²SCAN+rVV10": -0.01}}, {"quantity": "adsorption energy", "definition": "The energy of the adsorbed complex less that of the reactants apart. It's negative where the gas binds. That state is a chemically bound adduct, with Nb121–O113 formed. Only places near the reacting sites were searched.", "eV": {"r²SCAN+rVV10": -2.88, "HSE06-D3(BJ)": -3.12, "rev-vdW-DF2": -2.36, "RPBE": -0.9, "ωB97M-V": -3.08}, "agreement": "The slab's 4 methods with dispersion agree on the sign, and span 0.76 eV, or 26% of r²SCAN+rVV10's value. RPBE, without dispersion, has the same sign as r²SCAN+rVV10.", "zero_point_term_to_add_eV": {"r²SCAN+rVV10": 0.02}}, {"quantity": "reaction energy, with further reactions", "definition": "The energy of the path's end less that of the reactants apart. It's negative where the step releases energy. The product is the minimum in which this path ends, and may not be the lowest. It isn't that of the equation as written, since other bonds have changed too (in the path's end, In102–Cl123, In105–Cl123, O109–Nb121 and O116–Nb121 formed, and Nb121–Cl123 parted).", "eV": {"r²SCAN+rVV10": -3.89, "HSE06-D3(BJ)": -4.28, "rev-vdW-DF2": -3.05, "RPBE": -1.28, "ωB97M-V": -4.28}, "agreement": "The slab's 4 methods with dispersion agree on the sign, and span 1.23 eV, or 32% of r²SCAN+rVV10's value. RPBE, without dispersion, has the same sign as r²SCAN+rVV10.", "zero_point_term_to_add_eV": {"r²SCAN+rVV10": 0.04}}, {"quantity": "reaction energy to the lowest product found, with a halogen in the site of an O", "definition": "The same equation's energy, to the lowest product of a separate search over sites and conformers, which a learned potential proposed and DFT relaxed. No path to that product was calculated. Its route or site: Nb goes to a bridging O of the same In atom. In it In107 is bonded to O110, O109, O78, O89 and Cl124; O116 is bonded to Nb121 and In102; Nb121 is bonded to O116, Cl126, Cl123, Cl122 and Cl125; Cl124 is bonded to In107, In105 and In93.", "eV": {"r²SCAN+rVV10": -3.5, "HSE06-D3(BJ)": -3.85, "rev-vdW-DF2": -2.94, "RPBE": -1.81, "ωB97M-V": -3.8}, "agreement": "The slab's 4 methods with dispersion agree on the sign, and span 0.91 eV, or 26% of r²SCAN+rVV10's value. RPBE, without dispersion, has the same sign as r²SCAN+rVV10."}], "rate_constants": {"about": "log₁₀ of rates in s⁻¹ over one saddle at one site, by harmonic transition-state theory. Each takes its method's energies, and r²SCAN+rVV10's quantum vibrations of the atoms that the zero-point terms cover, with those under 50 cm⁻¹ raised to that. The spread is that of the methods with dispersion. It isn't the whole error, since tunnelling, other paths, anharmonic motion and the other atoms' entropy are left out. None is given where a barrier is too low for the theory, or from a molecule that the method binds by under 3kT. They haven't been checked against measurements, and aren't rates of growth or etching.", "tables": [{"of": "From the adsorbed complex over the saddle. The molecule can desorb instead, so this doesn't rank gases by how readily they react.", "rates": [{"celsius": 150, "log10_per_second": {"r²SCAN+rVV10": 0.2, "HSE06-D3(BJ)": 0.1, "rev-vdW-DF2": -1.0, "RPBE": -3.7, "ωB97M-V": -0.3}, "spread_in_decades": 1.2}, {"celsius": 250, "log10_per_second": {"r²SCAN+rVV10": 2.4, "HSE06-D3(BJ)": 2.4, "rev-vdW-DF2": 1.4, "RPBE": -0.7, "ωB97M-V": 2.0}, "spread_in_decades": 1.0}, {"celsius": 350, "log10_per_second": {"r²SCAN+rVV10": 3.9, "HSE06-D3(BJ)": 3.9, "rev-vdW-DF2": 3.1, "RPBE": 1.3, "ωB97M-V": 3.6}, "spread_in_decades": 0.8}]}]}, "states": {"about": "All of these are r²SCAN+rVV10's, unless a key names another method. An atom's number is its place in the cell, and a bonded neighbour is any atom within about 1.3 times the sum of the covalent radii, which at a saddle can be a mere contact. Energies count from the surface before the step, with any arriving gas far away. An imaginary wavenumber is from DFT's curvature along a direction that the optimiser's model gave, so its size is a lower limit. A slab's gap and edges are those of the whole thin slab at its k-points, surface states and underside included, so they aren't the material's own. Where a molecule has no bound empty level, its LUMO is a state of its box. The dipole is the whole cell's, and is positive where its positive end is on top. A bond is called parted once it's over a fifth longer than at first, so its atoms can still be bonded neighbours.", "in_order": [{"state": "the surface before the step", "is": "a minimum", "bonded_neighbours_Å": {"In107": "O116 2.10, O78 2.13, O109 2.13, O110 2.15, O89 2.30", "O113": "In99 2.08, In96 2.10, In93 2.14"}, "bader_charges_e": {"In107": 1.91, "O113": -1.23}, "gap_eV": {"r²SCAN+rVV10": 1.42, "HSE06-D3(BJ)": 2.39}, "band_edges_from_the_vacuum_eV": {"r²SCAN+rVV10": {"highest_filled": -6.51, "lowest_empty": -5.09}, "HSE06-D3(BJ)": {"highest_filled": -7.19, "lowest_empty": -4.8}}, "dipole_e_Å": 0.0}, {"state": "the arriving gas", "is": "a molecule of NbCl₅", "lengths_Å": {"Nb121–Cl126": 2.27}, "bonded_neighbours_Å": {"Nb121": "Cl125 2.27, Cl124 2.27, Cl126 2.27, Cl123 2.32, Cl122 2.32", "Cl126": "Nb121 2.27"}, "bader_charges_e": {"Nb121": 2.41, "Cl126": -0.47}, "homo_lumo_gap_eV": {"r²SCAN+rVV10": 3.18, "HSE06-D3(BJ)": 4.05}}, {"state": "the adsorbed complex", "is": "a minimum off the path, the lowest that was found with the gas whole, which may lie at another site", "energy_eV": -2.88, "lengths_Å": {"Nb121–Cl126": 2.63, "Nb121–O113": 1.91, "Cl122–In96": 2.53}, "bonded_neighbours_Å": {"In96": "O92 2.09, O84 2.13, O90 2.15, O70 2.18, O113 2.51, Cl122 2.53", "O113": "Nb121 1.91, In99 2.27, In93 2.42, In96 2.51", "Nb121": "O113 1.91, Cl125 2.26, Cl123 2.28, Cl124 2.32, Cl122 2.62, Cl126 2.63", "Cl122": "In96 2.53, Nb121 2.62", "Cl126": "In99 2.55, Nb121 2.63"}, "bader_charges_e": {"In96": 1.91, "O113": -1.2, "Nb121": 2.51, "Cl122": -0.63, "Cl126": -0.65, "sum over the atoms from the gas": -0.2}, "gap_eV": {"r²SCAN+rVV10": 1.47, "HSE06-D3(BJ)": 2.44}, "dipole_e_Å": -0.43, "other_bonds_since_the_reactants": "In96–Cl122 and In99–Cl126 formed"}, {"state": "the path's start", "is": "a minimum", "energy_eV": -2.41, "lengths_Å": {"Cl126–In107": 4.53, "Nb121–O113": 3.81, "Nb121–Cl126": 2.5}, "other_bonds_since_the_reactants": "In99–Cl122, In106–Cl126, In107–Cl123 and O109–Nb121 formed, and In106–O109 parted"}, {"state": "the saddle", "is": "a saddle", "energy_eV": -1.91, "lengths_Å": {"Cl126–In107": 4.03, "Nb121–O113": 3.07, "Nb121–Cl126": 3.07}, "angles_deg": {"Nb121–Cl126–In107": 51, "Cl126–Nb121–O113": 118}, "imaginary_wavenumber_per_cm": 76, "bonded_neighbours_Å": {"In107": "O78 2.11, O110 2.11, O116 2.15, O89 2.16, O109 2.18, Cl123 2.77", "O113": "In96 2.06, In99 2.11, In93 2.11", "Nb121": "O109 1.88, O116 2.63, Cl125 2.28, Cl124 2.32, Cl123 2.39, Cl122 2.54, Cl126 3.07", "Cl126": "In106 2.44, Nb121 3.07"}, "bader_charges_e": {"In107": 1.92, "O113": -1.25, "Nb121": 2.52, "Cl126": -0.6, "sum over the atoms from the gas": -0.18}, "gap_eV": {"r²SCAN+rVV10": 1.47, "HSE06-D3(BJ)": 2.44}, "dipole_e_Å": -0.71, "other_bonds_since_the_reactants": "In99–Cl122, In106–Cl126, In107–Cl123, O109–Nb121 and O116–Nb121 formed, and In106–O109 parted"}, {"state": "the path's end", "is": "a minimum", "energy_eV": -3.89, "lengths_Å": {"Cl126–In107": 2.72, "Nb121–O113": 2.17, "Nb121–Cl126": 3.83}, "bonded_neighbours_Å": {"In107": "O110 2.05, O109 2.07, O78 2.10, O89 2.15, Cl126 2.72", "O113": "In96 2.10, In93 2.18, In99 2.29, Nb121 2.17", "Nb121": "O116 1.80, O109 1.95, O113 2.17, Cl124 2.29, Cl125 2.34, Cl122 2.81", "Cl126": "In106 2.45, In107 2.72"}, "bader_charges_e": {"In107": 1.88, "O113": -1.28, "Nb121": 2.63, "Cl126": -0.59, "sum over the atoms from the gas": -0.35}, "gap_eV": {"r²SCAN+rVV10": 1.51, "HSE06-D3(BJ)": 2.49}, "dipole_e_Å": -0.87, "other_bonds_since_the_reactants": "In99–Cl122, In102–Cl123, In105–Cl123, In106–Cl126, O109–Nb121 and O116–Nb121 formed, and In106–O109, In107–O116, Nb121–Cl122 and Nb121–Cl123 parted"}]}, "structures": {"about": "Positions in Å of the reacting groups and the atoms that hold them, with the vacuum along +z. The minima and saddles are r²SCAN+rVV10's. The slab is periodic in its plane, so two bonded atoms may be printed a cell apart.", "the path's start": "O78 5.55 3.10 11.08; O89 3.20 4.25 12.35; In93 3.32 -0.18 12.82; In96 5.34 -2.77 12.58; In99 7.15 -0.12 12.94; In102 3.70 6.28 12.83; In105 1.78 2.71 12.97; In106 9.14 2.93 13.18; In107 5.03 3.28 13.13; O109 6.63 1.92 13.96; O110 5.53 5.33 13.40; O113 5.25 -0.86 13.35; O116 3.62 1.82 13.54; Nb121 6.57 1.69 15.86; Cl122 8.01 -0.37 15.38; Cl123 5.27 3.63 16.08; Cl124 7.22 1.59 18.09; Cl125 4.81 0.28 16.18; Cl126 8.74 2.93 15.72", "the saddle": "O78 5.52 3.11 11.04; O89 3.18 4.22 12.35; In93 3.29 -0.20 12.82; In96 5.32 -2.78 12.59; In99 7.16 -0.16 12.91; In102 3.69 6.29 12.83; In105 1.79 2.71 13.05; In106 9.14 2.95 13.27; In107 5.01 3.33 13.07; O109 6.28 1.71 13.78; O110 5.53 5.36 13.34; O113 5.22 -0.87 13.36; O116 3.67 1.77 13.71; Nb121 5.56 1.33 15.48; Cl122 7.41 -0.43 15.47; Cl123 4.74 3.54 15.82; Cl124 6.21 1.46 17.70; Cl125 3.89 -0.12 16.05; Cl126 8.19 2.92 15.52", "the path's end": "O78 5.66 3.11 11.02; O89 3.40 3.88 12.37; In93 3.11 -0.33 12.64; In96 5.31 -2.78 12.62; In99 7.14 -0.09 12.93; In102 3.52 6.19 13.03; In105 1.75 2.82 13.21; In106 9.21 3.04 13.13; In107 5.38 3.46 13.07; O109 5.74 1.48 13.56; O110 5.50 5.48 13.43; O113 5.06 -0.88 13.47; O116 3.23 1.29 14.35; Nb121 4.77 0.62 15.02; Cl122 7.40 -0.29 15.39; Cl123 2.09 4.95 14.84; Cl124 5.09 2.07 16.76; Cl125 4.07 -1.25 16.23; Cl126 7.46 3.35 14.82"}, "notes_on_the_results": {"doubts": ["The path's start lies 0.48 eV above the adsorbed complex. No path up to it was converged, so a higher saddle may lie there.", "By the path's end, In102–Cl123, In105–Cl123, O109–Nb121 and O116–Nb121 formed, and Nb121–Cl123 parted too. The equation doesn't show that, and the energies include it.", "By the saddle, O109–Nb121 formed too. The equation doesn't show that, so the barrier may be partly another reaction's."]}, "run_times": ["search for a molecule's low forms with the learned potential OrbMol-v2 (6 atoms): 24 s on 8 vCPUs (AMD EPYC).", "search for the step's paths with the learned potential PET-MAD and D3(BJ) (126 atoms): 9,080 s on 16 vCPUs (AMD EPYC).", "r²SCAN+rVV10 relaxation, with the learned potential PET-MAD choosing the steps, 6 runs (120 to 126 atoms): 49 to 97 s each on 16 vCPUs (AMD EPYC, Intel Xeon).", "r²SCAN+rVV10 single point, with a search for lower electronic states, 9 runs (120 to 126 atoms): 87 to 399 s each on 16 vCPUs (AMD EPYC, AMD EPYC 9755, Intel Xeon).", "r²SCAN+rVV10 relaxation of a molecule in the DFT code, with the learned potential PET-MAD choosing the steps (6 atoms): 31 s on 8 vCPUs (AMD EPYC).", "r²SCAN+rVV10 single point of a molecule in the DFT code, with a search for lower electronic states (6 atoms): 42 s on 8 vCPUs (AMD EPYC).", "r²SCAN+rVV10 search for saddles and their ends in the DFT code, with the learned potential PET-MAD choosing the steps (126 atoms): 1,335 s on 16 vCPUs (Intel Xeon).", "search for the lowest product with the learned potential PET-MAD and D3(BJ) (126 atoms): 491 s on 16 vCPUs (Intel Xeon).", "rev-vdW-DF2 single point, with a search for lower electronic states, 2 runs (120 to 126 atoms): 77 to 103 s each on 16 vCPUs (AMD EPYC, Intel Xeon).", "RPBE single point, with a search for lower electronic states, 2 runs (120 to 126 atoms): 44 to 111 s each on 16 vCPUs (AMD EPYC, Intel Xeon).", "HSE06-D3(BJ) single point, with a search for lower electronic states (126 atoms): 17 s on one H100.", "ωB97M-V single point, with a search for lower electronic states (126 atoms): 36 s on one H100.", "rev-vdW-DF2 single point of a molecule in the DFT code, with a search for lower electronic states (6 atoms): 33 s on 8 vCPUs (AMD EPYC).", "RPBE single point of a molecule in the DFT code, with a search for lower electronic states (6 atoms): 17 s on 8 vCPUs (Intel Xeon).", "HSE06-D3(BJ) single point of a molecule in the DFT code, with a search for lower electronic states (6 atoms): 39 s on 8 vCPUs (AMD EPYC).", "ωB97M-V single point of a molecule in the DFT code, with a search for lower electronic states (6 atoms): 59 s on 8 vCPUs (AMD EPYC).", "HSE06-D3(BJ) single point, with a search for lower electronic states (120 atoms): 17 s on one H200.", "ωB97M-V single point, with a search for lower electronic states (120 atoms): 30 s on one H200.", "rev-vdW-DF2 single points on 3 structures in the DFT code, with a search for lower electronic states (126 atoms): 204 s on 16 vCPUs (AMD EPYC).", "RPBE single points on 3 structures in the DFT code, with a search for lower electronic states (126 atoms): 153 s on 16 vCPUs (AMD EPYC).", "HSE06-D3(BJ) single points on 3 structures in the DFT code, with a search for lower electronic states (126 atoms): 54 s on one H100.", "ωB97M-V single points on 3 structures in the DFT code, with a search for lower electronic states (126 atoms): 103 s on one H100.", "r²SCAN+rVV10 force constants by finite differences in the DFT code, 4 runs (120 to 126 atoms): 1,057 to 2,655 s each on 16 vCPUs (AMD EPYC, Intel Xeon).", "r²SCAN+rVV10 force constants by finite differences in the DFT code (6 atoms): 117 s on 8 vCPUs (AMD EPYC)."]}